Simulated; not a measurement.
{"formula": "ScCuGa", "space_group": "P-6m2", "property": "orbital make-up of the electronic states", "method": {"name": "r²SCAN, with Löwdin's projections of the states", "program": "our DFT code", "known_error": "In our tests on 61 crystals, our DFT code and VASP agreed within 0.05 eV on a centre and 1 point on a share nine times in ten, but another choice of orbitals often changes a share by 10 to 60% of itself, and typically moves a centre by 0.1 eV, or by 0.3 for an early metal's d and 0.7 for a metal's p."}, "notes": ["Our DFT code projects the states on free atoms' orbitals, made orthogonal by Löwdin's method, and our own script averages over energy, so counts and shares are approximate.", "A shell's centre is the mean energy of the middle 80% of its filled states, over all its element's atoms, and its marks are the means around their 10% and 90% points. Its count includes its share of the bonds, so a formally empty shell has one too.", "Energies are from the Fermi level, and states are counted down to −12 eV, or −17 for Sc 3d, Ga 4s and Ga 4p. A shell may have gaps between its marks, so its centre is a mean and needn't be a level. Weight in a distant band can pull a mark far out, and the centre too.", "Densities of states are of both spins, and are converged to about 5%, except beside narrow peaks and in dips. Those at the Fermi level are averaged over about 0.1 eV, so beside a steep edge they take in its tail.", "The rest of the states lies in shells that aren't named, such as most elements' outer s, or in no orbital, as between the atoms. Most metals' empty p shells aren't projected on, so their neighbours' counts and shares take in part of that weight.", "The d shell of Sc is wide enough to take in part of the neighbours' states, so its weight in the filled states and at the Fermi level can be too high."], "structure": {"cell": {"a": 4.217, "c": 3.198}, "sites": [["Sc", "1a", 0, 0, 0], ["Cu", "1d", "1/3", "2/3", 0.5], ["Ga", "1f", "2/3", "1/3", 0.5]], "relaxed_in": "r²SCAN", "starting_structure": "a calculated one from the Alexandria database"}, "values": {"filled_shells": {"Sc 3d": {"electrons_per_atom": 1.8, "centre_eV": -2.04, "lower_mark_eV": -5.6, "upper_mark_eV": -0.3}, "Cu 3d": {"electrons_per_atom": 9.7, "centre_eV": -3.4, "lower_mark_eV": -4.0, "upper_mark_eV": -2.6}, "Ga 4s": {"electrons_per_atom": 1.3, "centre_eV": -6.72, "lower_mark_eV": -8.5, "upper_mark_eV": -2.5}, "Ga 4p": {"electrons_per_atom": 2.8, "centre_eV": -2.56, "lower_mark_eV": -5.6, "upper_mark_eV": -0.7}}, "states_at_the_fermi_level_per_eV_per_atom": 0.45, "mean_states_per_eV_per_atom_in_ranges_from_the_fermi_level": {"−1.5 to 0 eV": 0.56, "−0.3 to 0 eV": 0.42, "0 to 0.3 eV": 0.69, "0 to 1.5 eV": 0.53}, "shares_at_the_fermi_level_percent": {"Sc 3d": 57, "Ga 4p": 22, "Cu 3d": 7, "Ga 4s": 1, "the rest": 13}, "states_at_the_fermi_level_per_eV_per_atom_of_its_element": {"Sc 3d": 0.76, "Cu 3d": 0.099, "Ga 4s": 0.016, "Ga 4p": 0.29}}, "ground_state": {"method": "r²SCAN", "program": "our DFT code", "energy_above_hull_meV_per_atom": 18, "magnetic_order": "none"}, "notes_on_the_results": {"notes": ["Within 1.5 eV of the Fermi level the density of states, per eV and atom and averaged over about 0.1 eV, is highest (0.87) at +0.30 eV. It stays above half of that from −0.03 to +1.28 eV. Within 1.5 eV of the Fermi level it is lowest (0.37) at +1.45 eV.", "The remaining notes are on the crystal's structure and ground state.", "The crystal lies 18 meV per atom above another structure of this formula, one from Alexandria in space group Imm2."]}, "run_times": {"this_property": ["Our DFT code, r²SCAN single point with density of states (3 atoms, 1,100 k-points, 6,804-point k-mesh for the density of states): 45 s on 4 vCPUs (Intel Xeon)."]}}